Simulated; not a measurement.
{"formula": "Nb4Cr2Si5", "space_group": "Ibam", "property": "relaxed structure and formation energy", "method": {"name": "r²SCAN", "program": "dft", "known_error": "On magnetic metals in our tests, it missed measured formation enthalpies by 0.08 eV per atom and volumes by 2% on average."}, "notes": ["A learned potential took the relaxation's first steps, and DFT finished it. No distortion of lower symmetry was looked for, except any that an order of spins or orbitals brings, so the crystal may be unstable against one.", "The hull is built from a list of measured and predicted phases of these elements, in the same method. Most of those were relaxed by a learned potential and then loosely by DFT, which in a few left the potential's cell as it was.", "In our tests the cohesive energies of 22 transition metals missed by 0.4 eV per atom on average, and a compound carries its elements' errors in proportion.", "The states at the Fermi level are averaged over about 0.1 eV.", "A label such as Nb1 counts that element's sites, in the structure's order.", "The formation energy is relative to bcc Nb, antiferromagnetic bcc Cr and diamond Si.", "Our list of phases has no other structure of this formula, so none was compared.", "r²SCAN puts the magnetic metals Cr, Fe and Co too low in energy beside many of their compounds, so one that has been made can seem unstable, most of all where that element is among its competing phases. In our tests, the formation energies of CoSb, Co₂P, Zr₂Co, HfCo₂, FeGe, FeSi and Cr₃Si lay about 0.1 to 0.2 eV per atom above measured ones, but those of Pt's alloys with Cr or Fe (CrPt₃, FePt, FePt₃ and Fe₃Pt) lay about as far below.", "r²SCAN can give a metal moments that are too large, or that the real one lacks, and can choose the wrong order."], "structure": {"cell": {"a": 7.912, "b": 16.275, "c": 4.952}, "sites": [["Nb", "8j", 0.1152, 0.1423, 0], ["Nb", "8j", 0.2446, 0.4357, 0], ["Cr", "8g", 0, 0.3065, 0.25], ["Si", "4a", 0, 0, 0.25], ["Si", "8j", 0.0808, 0.5678, 0], ["Si", "8j", 0.2075, 0.7817, 0]], "relaxed_in": "r²SCAN", "before_relaxation": {"source": "a calculated one from the Materials Project", "space_group": "Ibam", "cell": {"a": 7.893, "b": 16.294, "c": 4.959}, "sites": [["Nb", "8j", 0.1136, 0.1434, 0], ["Nb", "8j", 0.2442, 0.4364, 0], ["Cr", "8g", 0, 0.3066, 0.25], ["Si", "4a", 0, 0, 0.25], ["Si", "8j", 0.0821, 0.5704, 0], ["Si", "8j", 0.2061, 0.7821, 0]]}}, "values": {"formation_energy_eV_per_atom": -0.525, "energy_above_hull_meV_per_atom": 21, "cohesive_energy_eV_per_atom": 5.62, "band_gap_eV": 0.0, "states_at_fermi_level_per_eV_per_atom": 0.56, "unenhanced_sommerfeld_coefficient_mJ_per_K2_per_mol_of_atoms": 1.33, "density_g_per_cm3": 6.42, "volume_Å3_per_atom": 14.49, "magnetic_order": "antiferromagnetic", "kind_of_order_is_decided_in_this_method": true, "net_moment_μB_per_formula_unit": 0.0, "dimensions_of_bonding": 3, "is_polar": false, "nearest_neighbours_Å": {"Cr–Si": 2.47, "Si–Si": 2.48, "Nb–Si": 2.51}, "neighbours": {"Nb1": "7 Si at 2.67 to 2.86 Å, 5 Nb (2 at 3.00, 2 at 3.07 and 1 at 3.19 Å) and 2 Cr at 3.08 Å", "Nb2": "7 Si at 2.51 to 2.80 Å, 5 Nb (2 at 3.00, 1 at 3.19 and 2 at 3.24 Å) and 2 Cr at 3.11 Å", "Cr": "6 Si (2 at 2.47, 2 at 2.51 and 2 at 2.66 Å), 2 Cr at 2.48 Å and 4 Nb (2 at 3.08 and 2 at 3.11 Å)", "Si1": "2 Si at 2.48 Å and 8 Nb (4 at 2.59 and 4 at 2.78 Å)", "Si2": "2 Cr at 2.47 Å, 5 Nb at 2.51 to 2.80 Å and 3 Si (1 at 2.55 and 2 at 2.79 Å)", "Si3": "4 Cr (2 at 2.51 and 2 at 2.66 Å), 5 Nb at 2.54 to 2.86 Å and 2 Si at 2.77 Å"}, "lowest_mixture_of_other_formulas": [{"formula": "Nb2Cr4Si5", "space_group": "Ibam", "share_of_atoms": 0.5, "formation_energy_eV_per_atom": -0.41, "structure_is_from": "the Materials Project"}, {"formula": "Nb5Si3", "space_group": "I4/mcm", "share_of_atoms": 0.364, "formation_energy_eV_per_atom": -0.738, "structure_is_from": "the Materials Project"}, {"formula": "NbSi2", "space_group": "P6_422", "share_of_atoms": 0.136, "formation_energy_eV_per_atom": -0.535, "structure_is_from": "the Materials Project"}], "energy_above_that_mixture_meV_per_atom": 21}, "measured": ["Measured: density 6.41 g/cm³ (Si5V6 type, X-ray density, X-ray diffraction)."], "notes_on_the_results": {"notes": ["The relaxed crystal is itself among the listed phases, one from the Materials Project, and the Materials Project or the COD lists a sample in its space group."]}, "run_times": {"relaxation_and_ground_state": ["The learned potential PET-OMat, first guess at the structure, which DFT may not use (22 atoms): 9 s on 4 vCPUs (AMD EPYC).", "r²SCAN single point, 2 runs (22 atoms): 21 s (135 k-points, light settings) and 66 s (45 k-points, spin-polarised) on 4 vCPUs (AMD EPYC).", "r²SCAN single point, 31 runs (spin-polarised): from 22 s (22 atoms, 135 k-points, light settings) to 2.2 min (44 atoms, 120 k-points, light settings) on 16 vCPUs (AMD EPYC), summing to 30 min.", "r²SCAN relaxation, 7 runs (spin-polarised): from 2.9 min (22 atoms, 135 k-points, 7 steps) to 5.3 min (22 atoms, 320 k-points, 7 steps) on 16 vCPUs (AMD EPYC), summing to 26 min.", "r²SCAN single point with band energies (44 atoms, 160 k-points, bands at 100 k-points, spin-polarised): 3.8 min on 16 vCPUs (AMD EPYC).", "Together these used 16 vCPU-hours."]}}